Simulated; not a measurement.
{"material": "P6₃/mmc Mg(10-10) on P6₃/mmc ZrNi₃(10-11)", "family": "joints between two conductors", "design": {"substrate": "ZrNi3", "film": "Mg", "fit": 1}, "method": "One abrupt interface between two stoichiometric slabs in vacuum, at 0 K, with the film strained to the substrate. Each crystal was relaxed beforehand in r²SCAN+rVV10 in VASP. The learned potential PET-MAD ranked its faces and endings, and with D3 chose the arrangement, and but for a ferromagnet set the film's thinning and inner displacements and each slab's far face, which DFT holds as they are. r²SCAN+rVV10 in our DFT code (PAW, 480 eV, dipole correction) relaxed up to 6 Å on each side of the interface, and the same atoms of each slab alone, for up to three pairs of endings. The values are those of the pair with the highest work of separation less what its two cuts cost in the potential.", "check_against_measurements": {"summary": "The works were compared with published values for 30 pairs. The 6 pairs of solid elements, whose values rest on estimated surface energies, were 0.27 J/m² off (root mean square), but the 24 of a metal on a carbide, nitride or boride, mostly measured as liquid drops and then raised by 28% (the median by which the solid metals' calculated surface energies exceed their liquids' measured surface tensions), were 1.3 J/m² too high on average, and their differences hardly beat predicting none (1.15 against 1.26 J/m²). The work functions of 41 faces, nearly all of elements, were 0.31 eV off, and 0.11 eV too low on average. Works between other compounds, and the distance, are unchecked. About a fifth of the library was added after this comparison: most of its magnets, ordered alloys and semimetals, every crystal of over 24 atoms, and those with Pr, Nd or a noble gas.", "properties": {"work of separation": {"bar": "missed, with an error in a change of 1.18 J/m², against a bar of 0.45 and 1.44 for predicting no change", "least_change_taken_as_resolved": "1.45 J/m²"}, "contact potential": {"bar": "missed, with an error in a change of 0.41 eV, against a bar of 0.30 and 0.82 for predicting no change", "least_change_taken_as_resolved": "0.45 eV"}}}, "known_limit": "Where a line on other endings gives only their values, their warnings weren't printed. Such an ending may have a field, charge in its bands, next to no gap or rearranged atoms, as about half of those in a test of junctions did.", "warnings": ["Nothing tests whether the two crystals would react, or whether this interface could be grown. Other faces, endings or oxygen contents can give very different values."], "substrate": {"formula": "ZrNi3", "space_group": "P6_3/mmc", "lattice_lengths_A": [5.248, 5.248, 4.263], "face": "(10-11)", "cells_in_the_ending": 1, "outer_planes_before_relaxing": "Ni₂, Ni₂ at 0.6 Å, ZrNi at 1.6 Å, ZrNi at 2.1 Å", "bare_work_function_eV": 4.68}, "film": {"formula": "Mg", "space_group": "P6_3/mmc", "lattice_lengths_A": [3.142, 3.142, 5.236], "face": "(10-10)", "cells_in_the_ending": 1, "outer_planes_before_relaxing": "Mg, Mg at 0.9 Å, Mg at 2.7 Å", "bare_work_function_eV": 3.65}, "fit": "4 cells of Mg(10-10) on 2 of ZrNi₃(10-11), with [0001] along [1-210], in 65.4 Å² and 104 atoms; the film is strained by +0.2% and −0.8% in the plane and +0.4% along its normal", "values": {"work_of_separation_J_per_m2": 3.39, "shortest_distance_across_A": 2.44, "contact_potential_eV": -1.02}, "standard_errors": {}, "definitions": {"work_of_separation_J_per_m2": "The energy to part the interface into two relaxed slabs, with the film still strained.", "shortest_distance_across_A": "The shortest distance between an atom of the substrate and one of the film.", "contact_potential_eV": "The film's work function less the substrate's, on the bare faces that join."}, "search": ["the learned potential PET-MAD, with D3's dispersion, relaxed 30 placings of 3 pairs of endings, and has a work of separation of 3.53 J/m² for this one", "ZrNi₃ ends, before relaxing and in one cell of its face, in Ni₂, Ni₂ at 0.6 Å, ZrNi at 1.6 Å, ZrNi at 2.1 Å", "Mg ends, before relaxing and in one cell of its face, in Mg, Mg at 0.9 Å, Mg at 2.7 Å"], "other_endings": ["in the same DFT with ZrNi₃ ending in Ni₂, ZrNi at 1.0 Å, ZrNi at 1.5 Å, Ni₂ at 2.5 Å, which ranks 0.33 J/m² behind: contact potential −0.77 eV and work of separation 2.93 J/m²", "in the same DFT with ZrNi₃ ending in ZrNi, ZrNi at 0.5 Å, Ni₂ at 1.5 Å, Ni₂ at 2.1 Å, which ranks 1.09 J/m² behind: contact potential −0.21 eV and work of separation 2.30 J/m²"], "bonding": "shortest distance across 2.44 Å (Mg–Ni, the film's atom first); contacts within 1.17 times their covalent radii and 0.7 Å of both atoms' shortest: Mg–Ni 38.2 per nm² at 2.44–2.83 Å, Mg–Zr 1.5 per nm² at 2.95 Å", "structure": {"cell_A": [[5.248, 0.0, 0.0], [0.0, 12.464, 0.0], [0.0, 0.0, 38.4]], "symbols": "Zr Ni Ni Zr Ni Ni Ni Ni Zr Ni Ni Zr Ni Ni Ni Ni Zr Ni Ni Zr Ni Ni Ni Ni Zr Ni Ni Zr Ni Ni Ni Ni Zr Ni Ni Zr Ni Ni Ni Ni Zr Ni Ni Zr Ni Ni Ni Ni Zr Ni Ni Zr Ni Ni Ni Ni Zr Ni Ni Zr Ni Ni Ni Ni Mg Mg Mg Mg Mg Mg Mg Mg Mg Mg Mg Mg Mg Mg Mg Mg Mg Mg Mg Mg Mg Mg Mg Mg Mg Mg Mg Mg Mg Mg Mg Mg Mg Mg Mg Mg Mg Mg Mg Mg", "substrate_atoms": 64, "positions_from_the_learned_potential_A": [[0.0, 2.01, 7.07], [2.63, 2.23, 7.23], [2.63, 5.72, 7.64], [0.0, 5.85, 7.49], [1.34, 3.78, 8.47], [3.91, 3.78, 8.47], [3.86, 1.26, 9.1], [1.39, 1.26, 9.1], [2.62, 5.43, 10.14], [0.0, 5.53, 10.12], [2.63, 2.81, 10.55], [0.0, 2.9, 10.63], [1.41, 0.84, 11.61], [3.84, 0.84, 11.61], [1.22, 4.59, 12.2], [4.02, 4.59, 12.2], [2.62, 2.54, 13.21], [0.0, 2.64, 13.29], [5.25, 6.12, 13.64], [2.63, 6.2, 13.73], [4.01, 4.17, 14.77], [1.24, 4.17, 14.77], [1.21, 1.72, 15.33], [4.03, 1.72, 15.33], [5.25, 5.94, 16.3], [2.62, 6.0, 16.38], [5.25, 3.25, 16.81], [2.62, 3.28, 16.98], [4.04, 1.23, 17.83], [1.21, 1.22, 17.83], [3.86, 5.08, 18.3], [1.39, 5.09, 18.3], [2.63, 8.25, 7.07], [0.0, 8.46, 7.23], [0.0, 11.96, 7.64], [2.63, 12.08, 7.49], [3.96, 10.02, 8.47], [1.29, 10.02, 8.47], [1.24, 7.49, 9.1], [4.01, 7.49, 9.1], [0.0, 11.66, 10.14], [2.62, 11.76, 10.12], [0.0, 9.04, 10.55], [2.63, 9.13, 10.63], [4.03, 7.07, 11.61], [1.22, 7.07, 11.61], [3.85, 10.82, 12.2], [1.4, 10.82, 12.2], [0.0, 8.77, 13.21], [2.62, 8.84, 13.25], [2.62, 12.37, 13.62], [0.0, 0.0, 13.73], [1.42, 10.4, 14.69], [3.83, 10.4, 14.69], [3.82, 7.93, 15.29], [1.42, 7.93, 15.29], [2.62, 12.15, 16.25], [5.25, 12.19, 16.37], [2.62, 9.47, 16.8], [5.25, 9.56, 16.72], [1.39, 7.59, 17.87], [3.86, 7.59, 17.87], [1.37, 11.13, 18.26], [3.87, 11.13, 18.26], [2.57, 1.56, 31.33], [5.2, 0.0, 30.56], [2.57, 0.01, 28.63], [5.19, 10.91, 27.77], [2.57, 1.56, 25.92], [5.19, 0.01, 25.01], [2.57, 0.02, 23.09], [5.2, 10.9, 22.38], [2.62, 1.41, 20.0], [5.25, 0.03, 19.84], [2.57, 4.68, 31.33], [5.2, 3.12, 30.56], [2.57, 3.12, 28.63], [5.19, 1.56, 27.77], [2.57, 4.68, 25.92], [5.19, 3.12, 25.01], [2.57, 3.09, 23.16], [5.19, 1.63, 22.29], [2.62, 4.51, 20.47], [5.25, 3.12, 19.36], [2.57, 7.79, 31.33], [5.2, 6.24, 30.56], [2.57, 6.24, 28.63], [5.19, 4.68, 27.77], [2.57, 7.8, 25.92], [5.19, 6.24, 25.01], [2.57, 6.21, 23.12], [5.21, 4.66, 22.33], [2.62, 7.63, 20.2], [5.24, 6.37, 19.84], [2.57, 10.91, 31.33], [5.2, 9.35, 30.56], [2.57, 9.35, 28.63], [5.19, 7.8, 27.77], [2.57, 10.91, 25.92], [5.19, 9.35, 25.01], [2.57, 9.32, 23.16], [5.2, 7.82, 22.38], [2.61, 10.78, 20.48], [5.24, 9.3, 19.65]], "relaxed_positions_A": [[0.0, 2.01, 7.07], [2.63, 2.23, 7.23], [2.63, 5.72, 7.64], [0.0, 5.85, 7.49], [1.34, 3.78, 8.47], [3.91, 3.78, 8.47], [3.86, 1.26, 9.1], [1.39, 1.26, 9.1], [2.62, 5.43, 10.14], [0.0, 5.53, 10.12], [2.63, 2.81, 10.55], [0.0, 2.9, 10.63], [1.41, 0.84, 11.61], [3.84, 0.84, 11.61], [1.22, 4.59, 12.2], [4.02, 4.59, 12.2], [2.62, 2.54, 13.21], [-0.0, 2.64, 13.28], [5.25, 6.13, 13.65], [2.62, 6.19, 13.74], [4.01, 4.16, 14.76], [1.24, 4.16, 14.76], [1.22, 1.71, 15.32], [4.03, 1.71, 15.32], [5.25, 5.93, 16.31], [2.62, 5.99, 16.4], [5.25, 3.24, 16.79], [2.62, 3.25, 16.97], [4.03, 1.21, 17.83], [1.21, 1.21, 17.83], [3.86, 5.05, 18.31], [1.38, 5.05, 18.3], [2.63, 8.25, 7.07], [0.0, 8.46, 7.23], [0.0, 11.96, 7.64], [2.63, 12.08, 7.49], [3.96, 10.02, 8.47], [1.29, 10.02, 8.47], [1.24, 7.49, 9.1], [4.01, 7.49, 9.1], [0.0, 11.66, 10.14], [2.62, 11.76, 10.12], [0.0, 9.04, 10.55], [2.63, 9.13, 10.63], [4.03, 7.07, 11.61], [1.22, 7.07, 11.61], [3.85, 10.82, 12.2], [1.4, 10.82, 12.2], [0.0, 8.77, 13.21], [2.62, 8.84, 13.24], [2.62, 12.37, 13.63], [-0.0, -0.01, 13.74], [1.41, 10.4, 14.69], [3.84, 10.4, 14.69], [3.83, 7.92, 15.28], [1.42, 7.92, 15.28], [2.62, 12.13, 16.26], [5.25, 12.15, 16.39], [2.62, 9.45, 16.76], [5.25, 9.52, 16.72], [1.4, 7.6, 17.88], [3.85, 7.6, 17.88], [1.38, 11.09, 18.27], [3.87, 11.09, 18.27], [2.6, 1.56, 31.45], [5.22, 0.0, 30.68], [2.59, 0.01, 28.75], [5.22, 10.91, 27.89], [2.59, 1.57, 26.04], [5.22, 0.01, 25.13], [2.59, 0.02, 23.2], [5.22, 10.89, 22.41], [2.62, 1.43, 20.01], [5.25, 0.02, 19.82], [2.6, 4.68, 31.45], [5.22, 3.12, 30.68], [2.59, 3.12, 28.75], [5.22, 1.57, 27.89], [2.59, 4.68, 26.04], [5.22, 3.12, 25.13], [2.59, 3.09, 23.27], [5.21, 1.63, 22.31], [2.61, 4.52, 20.51], [5.24, 3.1, 19.35], [2.6, 7.8, 31.45], [5.22, 6.24, 30.68], [2.59, 6.24, 28.75], [5.22, 4.68, 27.89], [2.59, 7.8, 26.04], [5.22, 6.24, 25.13], [2.59, 6.2, 23.22], [5.22, 4.67, 22.37], [2.62, 7.63, 20.23], [5.25, 6.36, 19.83], [2.6, 10.91, 31.45], [5.22, 9.35, 30.68], [2.59, 9.36, 28.75], [5.22, 7.8, 27.89], [2.59, 10.91, 26.04], [5.22, 9.36, 25.13], [2.59, 9.33, 23.27], [5.21, 7.82, 22.44], [2.62, 10.78, 20.53], [5.24, 9.29, 19.66]], "largest_force_eV_per_A": 0.012}, "run_times": ["structure search with the learned potential PET-MAD and D3 (104 atoms): 187 s on 16 vCPUs (AMD EPYC).", "r²SCAN+rVV10 relaxation of a slab in our DFT code, 7 runs (40 to 104 atoms): 15 to 269 s each on 16 vCPUs (AMD EPYC).", "r²SCAN+rVV10 single point of a slab in our DFT code, 7 runs (40 to 104 atoms): 19 to 226 s each on 16 vCPUs (AMD EPYC, Intel Xeon)."]}